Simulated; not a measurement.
{"what": "The least recoil energy that knocks H off a surface, as in sputtering and in the ion step of plasma atomic layer etching", "surface": "bare Ru(0001), then modified (added H: 1 in the cell, or 1.3 per nm²)", "kick": "It's given to the H atom, along the outward normal.", "series": "Other records change the material, its ending, the modifier, its coverage, the kicked atoms or the angle.", "method": "Born–Oppenheimer molecular dynamics in plane-wave PAW DFT, with r²SCAN in VASP, a cutoff of 400 eV and no dipole correction. It has a shifted 2×2 mesh, Gaussian smearing of 0.2 eV, whose free energy it follows, and the PAW files H and Ru.", "search": "The kicked atoms are given one common velocity, and the rest start still, at 0 K. Velocity Verlet moves them on VASP's forces, with no thermostat and a time step that keeps each move under about 0.1 Å. As bonds stretch, the electrons are solved again from spin-polarised starts, and a lower state is taken. A trial near the threshold then goes back to about where that state became the lower. The energy that it still gains is added to the outward motion of the kicked atoms and their ligands. A trial ends once the leading atom has turned back, or has come clear, with whatever it carries, by 2.5 Å more than the covalent radii's sum and at least 4 Å, or by 0.8 Å less once it's over the whole slab and pulled by under 0.2 eV/Å. One that does neither in 1.6 ps or 700 steps, or that nears the slab's next image, counts as not leaving. One that is clear counts as leaving if it has energy to spare. That is its kinetic energy along the normal, less the binding that remains and the numerical drift of the total energy, of which a hot molecule, or one with atoms that weren't kicked, is charged only its rise's share. The binding comes from the slab and the fragment calculated apart, each neutral and as it stands. Kicks are tried until one that takes it off and one that doesn't lie within 6%. That assumes that a stronger kick never does less, which can fail where the atom runs into others or can take them with it. Where that seemed likely, a weaker kick was tried too.", "limits": "This is one site and one direction, and counts only the first flight. What leaves is taken to be neutral, and the electrons stay in their lowest state that was found. Their total spin is free to change, which a real flight may be too quick for, and would then cost more. There are no vibrations, which would spread the threshold, and no spin–orbit coupling, which would lower it for a heavy open-shell atom. It isn't the ion energy at which sputtering begins, since an ion passes on only part of its energy, and that has to be turned outwards.", "check_against_measurements": "Three thresholds in r²SCAN were checked against electron-beam damage. A threshold's largest part is the energy to free an atom, which was checked by 24 elements' cohesive energies, without zero-point or spin–orbit terms. In r²SCAN those are a mean of 0.36 eV (6%) off, and the differences between elements 0.51 eV (25%), of which 94% have the right sign. The three thresholds meet the marks that were set beforehand, but those differences miss theirs, of 20%, so a comparison between elemental solids is rough. Its bonds to other elements weren't checked.", "slab": "Ru₆₀H, over 76 Å². The slab was cut from the bulk crystal, with 5 atomic layers. The lowest 2 are held at the bulk's places. The modified layer is the lowest, in r²SCAN+rVV10 in our DFT code, of those that learned potentials proposed after 7,516 trial structures. A plasma leaves a layer that is less ordered, and often thicker. Its lattice is r²SCAN+rVV10's, from our DFT code. Its free atoms were relaxed in r²SCAN in VASP, to a largest force of 0.03 eV/Å.", "threshold_in_r²SCAN": {"eV": 2.99, "between_eV": [2.907, 3.067], "found": "as the middle of those two kicks, to within 2.7%", "the_H_leaves_just_above_it_as": "H", "ratio_to_the_frozen_removal_energy": 1.0}, "the_kicked_atoms": {"about": "In r²SCAN, before the kick. Bonds are judged by distance, up to 1.25 times the covalent radii's sum, but none is counted between a compound's cations, and only one for an H on a non-metal. Bader's charges scatter by about 0.1 e between like atoms.", "kicked_mass_Da": 1.0, "depth_of_the_H_under_the_highest_atom_Å": 0.0, "bonds_to_the_rest_Å": {"H–Ru": [1.9, 1.91, 1.91]}, "Bader_charges_e": {"the_kicked_H": -0.26, "mean_of_the_atoms_that_hold_it": {"Ru": 0.02}}}, "frozen_removal_energy": {"about": "The energy to take the kicked atoms far away with every atom frozen, theirs and the slab's, as single points on the r²SCAN structure. The slab and the free atoms are each neutral, and each the lowest that a few starting spins led to. The other methods start from r²SCAN's electronic states, and only rVV10 has long-range dispersion. Nothing relaxes, so it's more than a desorption energy.", "eV": {"r²SCAN": 2.99, "r²SCAN+rVV10": 3.03, "PBEsol": 3.13, "RPBE": 2.72}, "the_methods": "agree that it costs energy", "spread_eV": 0.41, "spread_%_of_r²SCAN's": 13.7, "moments_in_r²SCAN_μB": {"free H": 1, "the slab that is left": 0.19}}, "trials_in_r²SCAN": [{"kick_eV": 2.907, "outcome": "the H turned back", "after_fs": 45, "steps_calculated": 43, "highest_rise_Å": 2.44, "gained_by_changes_of_spin_state_eV": 0.03, "drift_of_the_total_energy_%_of_the_kick": -0.6}, {"kick_eV": 3.067, "outcome": "H leaves", "after_fs": 22, "steps_calculated": 35, "highest_rise_Å": 2.54, "kinetic_energy_along_the_normal_eV": 0.14, "binding_that_remains_eV": 0.09, "spare_eV": 0.07, "gained_by_changes_of_spin_state_eV": 0.01, "drift_of_the_total_energy_%_of_the_kick": -0.6}, {"kick_eV": 4.483, "outcome": "H leaves", "after_fs": 11, "steps_calculated": 28, "highest_rise_Å": 2.5, "kinetic_energy_along_the_normal_eV": 1.57, "binding_that_remains_eV": 0.09, "spare_eV": 1.49, "gained_by_changes_of_spin_state_eV": 0.01, "drift_of_the_total_energy_%_of_the_kick": -0.3}], "the_slowest_flight_that_left": {"about": "In r²SCAN, after the kick of 3.067 eV. The rise, the kinetic energy and the pull are along the normal, for the centre of mass of the kicked atoms with any ligands that hung on them, less any that have broken away. Their moment is that within the PAW spheres, which hold only part of it.", "columns": ["fs", "rise_Å", "kinetic_energy_eV", "the_cell's_potential_energy_eV", "pull_back_eV_per_Å", "moment_μB"], "rows": [[2.29, 0.54, 2.52, 0.54, 1.75, 0.0], [5.0, 1.06, 1.49, 1.57, 1.99, 0.0], [8.83, 1.58, 0.62, 2.44, 1.09, 0.25], [13.66, 2.02, 0.3, 2.75, 0.47, 0.33], [22.12, 2.54, 0.14, 2.9, 0.17, 0.37]], "hardest_pull_eV_per_Å": 2.02, "at_a_rise_of_Å": 0.98, "as_H_comes_clear": {"angle_from_the_normal_deg": 1, "kinetic_energy_of_its_sideways_motion_eV": 0.0, "kinetic_energy_of_the_slab_eV": 0.01, "largest_move_of_an_atom_of_the_slab_Å": 0.01}}, "least_energy_of_a_particle_that_could_give_the_kick": {"about": "By the kinematics of one elastic head-on collision, from the r²SCAN threshold. They hold only for one direct hit from behind the atom, as by an electron that has crossed a thin foil, and aren't thresholds for a plasma's ions.", "an_ion_eV": {"He": 4.65, "Ne": 16.5, "Ar": 31.1, "Kr": 63.6, "Xe": 98.8}, "an_electron_keV": 1.37}, "tests_of_the_method": {"The frozen removal energy in r²SCAN on a shifted 4×4 mesh": {"eV": 3.0, "difference_eV": 0.01, "difference_%": 0.5}}, "structure": {"about": "In Å, with atoms counted from 0.", "cell": [[9.343, 0.0, 0.0], [-4.671, 8.091, 0.0], [0.0, 0.0, 23.5]], "symbols": ["Ru", "Ru", "Ru", "Ru", "Ru", "Ru", "Ru", "Ru", "Ru", "Ru", "Ru", "Ru", "Ru", "Ru", "Ru", "Ru", "Ru", "Ru", "Ru", "Ru", "Ru", "Ru", "Ru", "Ru", "Ru", "Ru", "Ru", "Ru", "Ru", "Ru", "Ru", "Ru", "Ru", "Ru", "Ru", "Ru", "Ru", "Ru", "Ru", "Ru", "Ru", "Ru", "Ru", "Ru", "Ru", "Ru", "Ru", "Ru", "Ru", "Ru", "Ru", "Ru", "Ru", "Ru", "Ru", "Ru", "Ru", "Ru", "Ru", "Ru", "H"], "positions": [[-1.557, 5.394, 2.0], [3.114, 0.0, 2.0], [0.779, 1.348, 2.0], [0.779, 4.045, 2.0], [0.779, 6.742, 2.0], [3.114, 2.697, 2.0], [3.114, 5.394, 2.0], [7.786, 0.0, 2.0], [5.45, 1.348, 2.0], [5.45, 4.045, 2.0], [-3.893, 6.742, 2.0], [-1.557, 2.697, 2.0], [-0.779, 4.045, 4.126], [-0.779, 6.742, 4.126], [1.557, 0.0, 4.126], [1.557, 2.697, 4.126], [1.557, 5.394, 4.126], [3.893, 1.348, 4.126], [3.893, 4.045, 4.126], [3.893, 6.742, 4.126], [6.228, 0.0, 4.126], [6.228, 2.697, 4.126], [-3.114, 5.394, 4.126], [-0.779, 1.348, 4.126], [-1.561, 5.389, 6.247], [3.109, -0.009, 6.258], [0.774, 1.341, 6.262], [0.772, 4.036, 6.249], [0.774, 6.734, 6.249], [3.109, 2.687, 6.248], [3.108, 5.383, 6.262], [7.781, -0.008, 6.26], [5.447, 1.342, 6.247], [5.445, 4.038, 6.25], [-3.897, 6.734, 6.26], [-1.562, 2.688, 6.258], [-0.779, 4.053, 8.397], [-0.775, 6.744, 8.399], [1.561, 0.002, 8.406], [1.563, 2.708, 8.392], [1.553, 5.393, 8.398], [3.899, 1.352, 8.397], [3.894, 4.042, 8.398], [3.892, 6.742, 8.399], [6.221, 0.003, 8.39], [6.228, 2.701, 8.399], [-3.107, 5.389, 8.39], [-0.779, 1.352, 8.406], [-1.557, 5.393, 10.458], [3.134, 0.001, 10.457], [0.786, 1.362, 10.473], [0.774, 4.042, 10.459], [0.779, 6.737, 10.46], [3.114, 2.691, 10.458], [3.105, 5.378, 10.45], [7.768, -0.012, 10.474], [5.449, 1.348, 10.458], [5.445, 4.043, 10.46], [-3.894, 6.722, 10.474], [-1.566, 2.715, 10.457], [0.004, 0.007, 11.546]], "held_atoms": [0, 1, 2, 3, 4, 5, 6, 7, 8, 9, 10, 11, 12, 13, 14, 15, 16, 17, 18, 19, 20, 21, 22, 23], "kicked_atoms": [60], "direction_of_the_kick": [0, 0, 1], "moves_of_over_0.2_Å_by_the_end_of_the_trial_at_3.067_eV": {"H 60": [0.01, 0.02, 2.54]}}, "run_times": ["r²SCAN relaxation in VASP (61 atoms): 1,548 s on 32 vCPUs (AMD EPYC).", "single point in VASP (r²SCAN), 6 runs (60 to 61 atoms): 246 to 832 s each on 32 vCPUs (AMD EPYC).", "single points of a free atom or molecule in VASP, in several spin states (r²SCAN) (1 atoms): 19 s on 16 vCPUs (Intel Xeon).", "a leg of a r²SCAN trajectory in VASP, 5 runs (61 atoms): 665 to 4,927 s each on 32 vCPUs (AMD EPYC, Intel Xeon).", "single points in VASP (r²SCAN, r²SCAN+rVV10, PBEsol, RPBE), 2 runs (60 to 61 atoms): 215 to 447 s each on 32 vCPUs (AMD EPYC).", "single points of a free atom or molecule in VASP, in several spin states (r²SCAN, r²SCAN+rVV10, PBEsol, RPBE) (1 atoms): 44 s on 16 vCPUs (Intel Xeon).", "r²SCAN single point in VASP, with Bader's charges by critic2 (61 atoms): 297 s on 32 vCPUs (AMD EPYC)."]}